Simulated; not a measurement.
{"formula": "AgGa14Al", "space_group": "P4/mmm", "property": "optical response and colour of a metal", "method": {"name": "r²SCAN", "program": "dft", "known_error": "In our tests on 21 metals, its reflectance near 633 nm missed the measured one by 4 percentage points in the median, but by 19 to 28 in copper, TiN and AuAl₂, and in an earlier test by 38 in VN."}, "notes": ["The spectrum is that of independent particles, without local fields or spin–orbit coupling. The free electrons' damping isn't calculated, but taken as 0.1 eV. The transitions between bands are smeared by 0.1 eV, and their lifetimes, which would smooth peaks and dips, are left out.", "A reflectance is a flat surface's at normal incidence, and the colour is that of its mirror reflection in daylight. They and ε are means over polarisations. The film is free-standing and has that mean ε, and the sunlight is AM1.5G. The sphere is far smaller than the wavelength, and a value for a range is a mean over photon energy.", "The lowest plasmon is taken as the first energy at which ε₁ rises through zero with an ε₂ under 2, or under 5 if that zero is sharp. The strongest peak of energy loss can lie far higher. Over 8 eV ε₁ often grazes zero, so the plasmon can be many eV wide, and another zero could have counted. Its energy hasn't been tested against measurement."], "structure": {"cell": {"a": 5.8, "c": 8.364}, "sites": [["Ag", "1a", 0, 0, 0], ["Ga", "1b", 0, 0, 0.5], ["Ga", "1d", 0.5, 0.5, 0.5], ["Ga", "2e", 0, 0.5, 0.5], ["Ga", "2f", 0, 0.5, 0], ["Ga", "8r", 0.2514, 0.2514, 0.2462], ["Al", "1c", 0.5, 0.5, 0]], "relaxed_in": "r²SCAN", "starting_structure": "a calculated one from the Alexandria database"}, "values": {"unscreened_plasma_energy_of_free_electrons_eV": 9.19, "polarisation_of_plasmon_and_onset": "none, as they are those of the mean ε", "lowest_plasmon_eV": 13.77, "interband_onset_eV": null, "reflectance_percent": {"450 nm": 92, "550 nm": 92, "633 nm": 92, "650 nm": 92}, "permittivity_at_633_nm": {"ε1": -59, "ε2": 20}, "interband_ε2": {"0.5 eV": 273, "0.75 eV": 132, "1 eV": 87, "1.25 eV": 71, "1.5 eV": 45, "2 eV": 18, "3 eV": 5.2, "5 eV": 1.2}, "plasmonic_quality_−ε1/ε2_at_633_nm": 2.9, "colour_CIELAB": {"L*": 97, "a*": 0, "b*": 0, "C*": 0}, "sunlight_absorbed_by_an_opaque_piece_percent": 8, "daylight_through_a_10_nm_film_percent": 8, "width_of_hyperbolic_range_eV": 0.0, "absorption_of_a_small_sphere_in_water_um2_per_um3": {"400 to 700 nm": 2.1, "700 to 1350 nm": 0.65}, "mean_interband_ε2_from_800_to_2500_nm": 106}, "ground_state": {"method": "r²SCAN", "program": "dft", "energy_above_hull_meV_per_atom": 135, "magnetic_order": "none"}, "notes_on_the_results": {"notes": ["With the transitions between bands, the lowest plasmon lies at 13.77 eV, where the mean ε₁ rises through zero and ε₂, with the free electrons' part, is 0.11.", "The mean ε₂ of the transitions between bands is already over 1 at 0.3 eV, the lowest energy that is looked at, so no onset is given. A clear window, in which it stays under 1 just above the plasmon, is looked for only where the plasmon lies under 5 eV.", "The absorption of a small sphere of it in water has no strong, clear peak between 0.5 and 5 eV, but rises to 27 μm² per μm³ by 5 eV. The sphere's plasmon needs ε₁ near −3.5 and a small ε₂."]}, "run_times": {"this_property": ["r²SCAN single point with independent-particle optics (16 atoms, 216 k-points, 189 bands, k·p interpolation between the k-points): 6.2 min on 4 vCPUs (Intel Xeon)."]}}